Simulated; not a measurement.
{"material": "amorphous Hf₀.₇Si₀.₃O₁.₇₁N₀.₁₉ on 4H-SiC", "family": "amorphous insulators on GaN and silicon carbide", "design": {"channel": "4H-SiC", "host": "Hf", "guest": "Si", "share": 0.3, "nitrogen": 0.1}, "what": "one cell of amorphous Hf₀.₇Si₀.₃O₁.₇₁N₀.₁₉", "formula": "Hf25N6O63Si11", "method": "Quenched from the melt with the learned potential PET-MAD, which also gave the vibrations, and relaxed with its cell in r²SCAN (our DFT code). The gap with vibrations is from one snapshot, so its difference from the gap at rest is noisy. A gap is at Γ. It passes over one filled level for every 20 anions, and up to as many empty ones that are spread over fewer than ten atoms. The optical permittivity is from r²SCAN in VASP.", "check_against_measurements": {"summary": "Barriers for holes were compared with 18 photoemission values from three groups, mostly of simple oxides on GaN. A change of insulator within one group's values was 0.63 eV off, against 1.03 eV for predicting no change, but among the metal oxides alone it was hardly better than predicting no change. Barriers for electrons failed the same check (1.6 eV off, no better than no change), and oxynitrides, the interface's own dipole and the other properties are unchecked.", "properties": {"barrier for holes": {"bar": "missed, with an error in a change of 0.63 eV, where 0.5 was allowed and predicting no change gives 1.03", "least_change_taken_as_resolved": "0.65 eV"}}, "failed": {"barrier for electrons": "an error in a change of 1.63 eV, against a bar of 0.50 and 1.60 for predicting no change"}}, "known_limit": "Against 12 measured cases on GaN and SiC, ten of this method's conduction edges were within about 0.8 eV, as often high as low. MgO's was about 3 eV too low, and that of an oxide of Al and Ti 1.5 eV too high. So a change in the barrier for electrons between insulators was no better than predicting none.", "caveats": ["By our own rule, a cell is partly crystallised if its cations' strongest Bragg peak is over half a perfect crystal's. Glassy ones have 0.15 to 0.4 of it, and some lie between.", "The hybrid's gaps of these glasses can miss those of real films by about 2 eV either way. Silica's is 9.9 eV against a measured 8.9 (Afanas'ev and Stesmans, 2000), and MgO's barriers on GaN are 2.3 eV for holes and 0.1 for electrons, against a measured 1.2 and 2.8 (Supardan and colleagues, 2019)."], "quench_ps": 13.8, "partly_crystallised": false, "density_g_cm3": 6.672, "optical_permittivity_zz": 3.586, "gap_ev": {"r2scan": 4.351, "hse06": 5.349, "dielectric_dependent_pbe0": 6.369, "dielectric_dependent_pbe0_with_vibrations": 6.285}, "cations": {"Hf": {"anions_around": 5.92, "median_bond_angstrom": 2.099}, "Si": {"anions_around": 4.0, "median_bond_angstrom": 1.64}}, "largest_force_left_ev_angstrom": 0.041, "structure_from_learned_potential": {"lattice_angstrom": [[11.394, 0.0, 0.0], [0.0, 11.394, 0.0], [0.0, 0.0, 11.394]], "sites_fractional": [["O", 0.6141, 0.9371, 0.1489], ["Hf", 0.5763, 0.4333, 0.0329], ["Hf", 0.869, 0.0214, 0.8601], ["O", 0.2757, 0.8698, 0.413], ["Hf", 0.6679, 0.8337, 0.4749], ["O", 0.1385, 0.4468, 0.7062], ["N", 0.6757, 0.664, 0.578], ["Hf", 0.9692, 0.8658, 0.6031], ["O", 0.9916, 0.2804, 0.3011], ["O", 0.2603, 0.808, 0.047], ["Hf", 0.5141, 0.714, 0.6489], ["O", 0.7522, 0.5085, 0.7245], ["O", 0.5275, 0.4538, 0.8443], ["Hf", 0.236, 0.7326, 0.7401], ["O", 0.5079, 0.6813, 0.8164], ["O", 0.981, 0.9222, 0.7706], ["O", 0.9224, 0.2462, 0.0887], ["O", 0.1886, 0.9843, 0.1976], ["O", 0.9222, 0.4629, 0.1638], ["Hf", 0.087, 0.8402, 0.1232], ["O", 0.6504, 0.5724, 0.1483], ["O", 0.7678, 0.0156, 0.7203], ["Hf", 0.5004, 0.0935, 0.4299], ["O", 0.986, 0.5912, 0.3639], ["O", 0.4381, 0.802, 0.203], ["O", 0.0613, 0.3942, 0.507], ["O", 0.7274, 0.7288, 0.331], ["Si", 0.013, 0.2471, 0.9781], ["O", 0.9959, 0.8784, 0.983], ["O", 0.4397, 0.5697, 0.0112], ["O", 0.5097, 0.7249, 0.4409], ["Hf", 0.6343, 0.467, 0.5704], ["Si", 0.2764, 0.0879, 0.2465], ["Si", 0.7941, 0.6344, 0.6616], ["O", 0.7318, 0.7605, 0.0282], ["O", 0.938, 0.1763, 0.8802], ["O", 0.9372, 0.332, 0.698], ["O", 0.5932, 0.317, 0.6322], ["Si", 0.6587, 0.8832, 0.0232], ["O", 0.1365, 0.6807, 0.8865], ["Hf", 0.3315, 0.7095, 0.4152], ["O", 0.3702, 0.1179, 0.5486], ["O", 0.4744, 0.5338, 0.6003], ["O", 0.3616, 0.2977, 0.7057], ["N", 0.0727, 0.7278, 0.6714], ["O", 0.2392, 0.5769, 0.508], ["Si", 0.8982, 0.3247, 0.2047], ["Hf", 0.1597, 0.497, 0.8993], ["O", 0.0525, 0.9973, 0.5349], ["Si", 0.5015, 0.9252, 0.2352], ["Hf", 0.3153, 0.4657, 0.6318], ["Hf", 0.1474, 0.3044, 0.3714], ["O", 0.7118, 0.2779, 0.838], ["O", 0.9971, 0.899, 0.2707], ["Hf", 0.8362, 0.3925, 0.8351], ["Si", 0.4416, 0.5651, 0.864], ["O", 0.9062, 0.6023, 0.9122], ["Hf", 0.1265, 0.9488, 0.3891], ["O", 0.1521, 0.221, 0.6346], ["O", 0.2733, 0.3812, 0.9377], ["Hf", 0.9103, 0.7513, 0.3298], ["Si", 0.0639, 0.3387, 0.6407], ["O", 0.8398, 0.7487, 0.731], ["N", 0.3113, 0.5648, 0.7906], ["O", 0.6368, 0.0415, 0.5343], ["Si", 0.295, 0.225, 0.5997], ["Hf", 0.9814, 0.7511, 0.8502], ["O", 0.4093, 0.5946, 0.2822], ["N", 0.4155, 0.0432, 0.2666], ["Hf", 0.5893, 0.6088, 0.3075], ["O", 0.19, 0.5599, 0.0694], ["O", 0.5477, 0.0919, 0.7536], ["Hf", 0.3697, 0.9119, 0.9501], ["Hf", 0.815, 0.6114, 0.0654], ["O", 0.1976, 0.7, 0.2537], ["Hf", 0.0582, 0.5995, 0.5264], ["Hf", 0.0731, 0.5571, 0.2082], ["Hf", 0.3299, 0.6647, 0.1358], ["O", 0.5696, 0.9308, 0.3636], ["O", 0.2911, 0.331, 0.4997], ["O", 0.35, 0.0748, 0.9773], ["O", 0.5903, 0.8742, 0.6512], ["Hf", 0.3128, 0.2364, 0.022], ["O", 0.7657, 0.3083, 0.2508], ["O", 0.2759, 0.2215, 0.1943], ["Si", 0.6349, 0.3388, 0.3011], ["O", 0.3487, 0.7457, 0.6], ["N", 0.639, 0.4594, 0.3917], ["O", 0.5369, 0.8737, 0.9495], ["O", 0.0124, 0.3841, 0.9246], ["Hf", 0.5447, 0.2644, 0.7935], ["O", 0.7453, 0.4551, 0.9859], ["O", 0.5803, 0.2289, 0.3719], ["O", 0.1999, 0.1196, 0.3697], ["O", 0.8963, 0.5833, 0.5788], ["O", 0.8382, 0.8584, 0.4799], ["O", 0.4888, 0.2799, 0.9737], ["O", 0.2971, 0.8791, 0.8015], ["Si", 0.6337, 0.0134, 0.6748], ["O", 0.5511, 0.3631, 0.1887], ["O", 0.0483, 0.7756, 0.4544], ["O", 0.1794, 0.441, 0.2837], ["O", 0.1396, 0.196, 0.9985], ["O", 0.7481, 0.98, 0.9711], ["N", 0.9591, 0.7005, 0.1565]]}, "structure_after_r2scan": {"lattice_angstrom": [[11.221, 0.334, 0.276], [0.334, 11.16, -0.267], [0.276, -0.267, 11.678]], "sites_fractional": [["O", 0.6297, 0.9308, 0.1398], ["Hf", 0.5743, 0.4303, 0.0359], ["Hf", 0.8219, 0.0778, 0.8344], ["O", 0.2721, 0.87, 0.4151], ["Hf", 0.6524, 0.8212, 0.4714], ["O", 0.1419, 0.4486, 0.7115], ["N", 0.6762, 0.6551, 0.5888], ["Hf", 0.9427, 0.887, 0.6186], ["O", 0.9993, 0.3072, 0.3034], ["O", 0.2467, 0.7952, 0.0428], ["Hf", 0.5092, 0.7116, 0.664], ["O", 0.7519, 0.5037, 0.735], ["O", 0.5325, 0.449, 0.8478], ["Hf", 0.2189, 0.7433, 0.7563], ["O", 0.506, 0.6807, 0.8275], ["O", 0.9443, 0.9414, 0.7903], ["O", 0.9589, 0.2351, 0.0957], ["O", 0.1817, 0.9808, 0.2048], ["O", 0.9166, 0.4628, 0.1608], ["Hf", 0.078, 0.8408, 0.1311], ["O", 0.6499, 0.5936, 0.1376], ["O", 0.7661, 0.0105, 0.6803], ["Hf", 0.4987, 0.0857, 0.4084], ["O", 0.9848, 0.5944, 0.3712], ["O", 0.4346, 0.8165, 0.1473], ["O", 0.07, 0.3979, 0.5125], ["O", 0.7249, 0.7131, 0.3339], ["Si", 0.0302, 0.2403, 0.9723], ["O", 0.9951, 0.8781, 0.9984], ["O", 0.4335, 0.5684, 0.0126], ["O", 0.51, 0.7086, 0.4532], ["Hf", 0.65, 0.4632, 0.5689], ["Si", 0.2681, 0.0854, 0.2441], ["Si", 0.7903, 0.631, 0.6766], ["O", 0.7721, 0.7736, 0.9976], ["O", 0.9397, 0.1914, 0.8811], ["O", 0.9444, 0.3291, 0.6973], ["O", 0.6171, 0.3104, 0.6312], ["Si", 0.6764, 0.8918, 0.0075], ["O", 0.1095, 0.6802, 0.8836], ["Hf", 0.3313, 0.7092, 0.4359], ["O", 0.3796, 0.1066, 0.5397], ["O", 0.4817, 0.527, 0.6097], ["O", 0.3748, 0.299, 0.6939], ["N", 0.0625, 0.7513, 0.6742], ["O", 0.2386, 0.5758, 0.5147], ["Si", 0.9083, 0.3232, 0.2022], ["Hf", 0.1602, 0.4974, 0.9023], ["O", 0.0262, 0.011, 0.5399], ["Si", 0.5045, 0.9201, 0.2141], ["Hf", 0.3182, 0.4691, 0.6347], ["Hf", 0.1583, 0.3159, 0.3692], ["O", 0.7272, 0.2535, 0.8244], ["O", 0.9852, 0.9059, 0.2852], ["Hf", 0.8499, 0.3927, 0.8408], ["Si", 0.4388, 0.5648, 0.8688], ["O", 0.8998, 0.5819, 0.9081], ["Hf", 0.113, 0.9521, 0.3976], ["O", 0.1646, 0.2206, 0.6334], ["O", 0.2804, 0.3726, 0.9338], ["Hf", 0.9061, 0.7553, 0.3377], ["Si", 0.0726, 0.3429, 0.64], ["O", 0.8195, 0.7517, 0.7465], ["N", 0.3101, 0.5682, 0.797], ["O", 0.6263, 0.0205, 0.513], ["Si", 0.3064, 0.2242, 0.593], ["Hf", 0.9475, 0.7687, 0.8696], ["O", 0.4094, 0.6226, 0.283], ["N", 0.4139, 0.0438, 0.2558], ["Hf", 0.5916, 0.5958, 0.3023], ["O", 0.1844, 0.5558, 0.0698], ["O", 0.5474, 0.0954, 0.7424], ["Hf", 0.3846, 0.8908, 0.9668], ["Hf", 0.8197, 0.6075, 0.066], ["O", 0.175, 0.7067, 0.2469], ["Hf", 0.0563, 0.6168, 0.5315], ["Hf", 0.0691, 0.5519, 0.212], ["Hf", 0.3174, 0.6676, 0.1387], ["O", 0.556, 0.906, 0.3444], ["O", 0.303, 0.329, 0.4969], ["O", 0.3706, 0.0585, 0.001], ["O", 0.5764, 0.8733, 0.6473], ["Hf", 0.3195, 0.2291, 0.0225], ["O", 0.7734, 0.2922, 0.2387], ["O", 0.2595, 0.2203, 0.1905], ["Si", 0.643, 0.3337, 0.3003], ["O", 0.3418, 0.7444, 0.6143], ["N", 0.6516, 0.4535, 0.3945], ["O", 0.5594, 0.8745, 0.9365], ["O", 0.0238, 0.3809, 0.9299], ["Hf", 0.5537, 0.2705, 0.7837], ["O", 0.7457, 0.4334, 0.9913], ["O", 0.5828, 0.2212, 0.3559], ["O", 0.1965, 0.1241, 0.3718], ["O", 0.9045, 0.5768, 0.5982], ["O", 0.823, 0.843, 0.4925], ["O", 0.5006, 0.2774, 0.982], ["O", 0.3025, 0.8736, 0.8238], ["Si", 0.6259, 0.0089, 0.6526], ["O", 0.5591, 0.3936, 0.203], ["O", 0.0442, 0.7854, 0.4598], ["O", 0.1964, 0.4538, 0.2881], ["O", 0.16, 0.1783, 0.9715], ["O", 0.7444, 0.0047, 0.9591], ["N", 0.949, 0.6981, 0.163]]}, "run_times": ["r²SCAN and HSE06 on the channel's crystal in our DFT code (8 atoms): 8 s on 16 vCPUs (Intel Xeon).", "melt, quench and vibrations of the glass with PET-MAD, 6 runs (105 atoms): 1,782 to 2,301 s each on 4 vCPUs (AMD EPYC).", "r²SCAN relaxation of the glass in our DFT code, 6 runs (105 atoms): 285 to 646 s each on 16 vCPUs (Intel Xeon).", "levels of the glass in our DFT code, once with HSE06 and twice with dielectric-dependent PBE0, 6 runs (105 atoms): 601 to 1,326 s each on 16 vCPUs (Intel Xeon).", "melt and quench of the insulator on the channel with PET-MAD, 10 runs (278 atoms): 1,133 to 2,535 s each on 16 vCPUs (AMD EPYC).", "r²SCAN relaxation of the stack in our DFT code, 10 runs (374 atoms): 211 to 961 s each on 16 vCPUs (Intel Xeon)."]}